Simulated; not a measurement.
{"formula": "V2GeC", "space_group": "P6_3/mmc", "property": "pair of antisites", "of": {"defect": "Ge and V on each other's sites", "charge": 0}, "method": {"name": "r²SCAN supercell, relaxed in a fixed cell", "program": "dft", "known_error": "It wasn't checked against measurement; in our tests larger cells changed it by up to 0.52 eV, and may change it by more where the two atoms aren't neighbours or leave their sites."}, "notes": ["Two nearby atoms of unlike elements, from among Ge and V, were exchanged in a supercell of 96 atoms that repeats every 10.4 Å, and all atoms were relaxed in the fixed cell."], "structure": {"cell": {"a": 3.001, "c": 12.031}, "sites": [["V", "4f", "1/3", "2/3", 0.5888], ["Ge", "2c", "1/3", "2/3", 0.25], ["C", "2a", 0, 0, 0]], "relaxed_in": "r²SCAN", "starting_structure": "a calculated one from the Materials Project"}, "values": {"energy_to_exchange_two_nearby_atoms_eV": 4.58}, "ground_state": {"method": "r²SCAN", "program": "dft", "energy_above_hull_meV_per_atom": 0, "magnetic_order": "none"}, "notes_on_the_results": {"notes": ["The pair is Ge–V (2.60 Å), whose exchange takes 4.58 eV.", "The mean distance to the atoms that were nearest to each site goes from 2.60 to 2.64 Å with V on Ge's site (5 V and 1 Ge, which end at 2.47 to 2.79 Å) and from 2.04 to 2.06 Å with Ge on V's site (3 C).", "A learned potential (PET-OMat) gave DFT its first guess, and found no other low minimum by pushing the atoms around this pair, leaving aside any in which it goes back."]}, "run_times": {"this_property": ["The learned potential PET-OMat, relaxations of a supercell with an antisite pair (96 atoms, 1 defect position): 31 s on 16 vCPUs (Intel Xeon).", "r²SCAN relaxation in a fixed cell, 2 runs (96 atoms, 3×3×3 k-mesh): 2.5 min (6 steps) and 2.6 min (5 steps) on 16 vCPUs (AMD EPYC).", "r²SCAN single point, 3 runs (96 atoms): from 4.3 min (3×3×3 k-mesh, spin-polarised) to 4.5 min (180 k-points) on 16 vCPUs (AMD EPYC), summing to 13 min.", "r²SCAN single point, 2 runs (8 atoms): 5 s (324 k-points) and 9 s (2,160 k-points) on 4 vCPUs (Intel Xeon 6975P-C).", "Together these used 5.0 vCPU-hours.", "Its runs, timed or not, include those on the perfect crystal."]}}